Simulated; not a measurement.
{"material": "amorphous SiO₂/largely crystalline HfO₂ with an oxide layer of 75% B and 25% Li", "family": "dipole layers between amorphous silica and largely crystalline hafnia", "design": {"dopant": "Li", "codopant": "B", "share": 75}, "added_cations_1e14_per_cm2": {"B": 5.44, "Li": 1.81}, "method": "Learned potentials made this structure. NEP89 quenched the two films, and PET-MAD relaxed them, and then, with every mass set to 25 u, melted the middle of the stack at 5000 K, held it at 3200 K for 4.5 ps, cooled it to 1400 K in 9 ps and then to 100 K, and relaxed it. r²SCAN at 500 eV (PAW, Γ point, dipole correction) then relaxed it for up to 12 steps, towards 0.12 eV/Å. Atoms tagged 0 stayed where the potentials put them, and those tagged 2 moved as one body. The undoped stacks' and crystalline oxides' values were calculated beforehand in the DFT code, with the same PAW files. A threshold shift is the vacuum step of a blank, which is the same stack with a layer of HfO₂, less this stack's.", "check_against_measurements": "This method missed its check: for six elements, differences between mean shifts were 0.32 V off, where 0.25 was allowed and predicting no change gives 0.44. That supports a large change's direction, and not its size. The other quantities are unchecked. No measured shift was compared for B. No measured shift was compared for Li.", "limits": "There is no silicon channel, gate metal or fixed charge, and the layer was put at the interface by hand. The potentials have no explicit long-range electrostatics. PET-MAD's energies favour large dipoles more than r²SCAN's do, so it probably exaggerates differences between layers. The slab's free faces can set its gap. The melt's height is fixed by an assumed volume for each oxide, which the added thickness mostly repeats.", "note": "This is one small glass. Its step scatters from glass to glass by 0.6 to 1.2 V, depending on the layer, so only the mean of many is a prediction. A state's shares are as the DFT code divides it among the atoms, and another division would give other shares.", "zero_of_the_shifts": "The blank only adds HfO₂ to HfO₂, which should shift nothing, yet its vacuum step lies 0.26 ± 0.05 V from that of the stack with no layer, for an unknown cause. So the zero of these shifts is unsure by about that much, and those from the blank were mostly more negative than the measured ones.", "threshold_shift_of_all_cells_V": {"mean": -0.619, "standard_error": 0.096, "cells": 128, "mean_from_the_stack_with_no_layer": -0.355}, "r2SCAN": {"vacuum_step_hafnia_less_silica_eV": 1.436, "slab_gap_eV": 3.015, "highest_filled_state_shares": {"O": 0.96, "Si": 0.0, "Hf": 0.04, "B": 0.0, "Li": 0.0}, "lowest_empty_state_shares": {"O": 0.69, "Si": 0.28, "Hf": 0.0, "B": 0.0, "Li": 0.03}, "threshold_shift_V": -2.32, "largest_force_left_eV_per_angstrom": 0.111, "dopants": {"B": {"effective_coordination_number": 2.8, "oxygen_bond_angstrom": 1.347, "share_of_its_oxygens_on_Si": 0.38, "share_of_its_oxygens_on_Hf": 0.5}, "Li": {"effective_coordination_number": 3.29, "oxygen_bond_angstrom": 1.995, "share_of_its_oxygens_on_Si": 0.43, "share_of_its_oxygens_on_Hf": 0.43}}, "Si_O_Si_bridges": 44, "oxygens_on_one_Si": 8, "O_O_bonds": 0}, "structure_from_the_learned_potentials": {"cell_angstrom": [10.5, 10.5, 28.0], "elements": "O Si O O O O Si O O O Si O O Si O O Si Si Si O O Si O O O Si Si O Si O O O Si O O Si Si O O Si O Si O Si O O O O Si Si O O Si O O Si O O Si O O O O O O O Si O O O Si O O O Hf O O O O O Hf O O Hf O O Hf O O O Hf O O O Hf O O O Hf O Hf O O O O O O O O O O O Hf O O Hf Hf Hf O O Hf O O Hf Hf Hf Hf Hf Hf Hf O O O Hf Hf Hf O O O O O O Hf O O O B O O Li O O O O B O B B B B O Li", "tags": "010010001011001101110100101100110100100110001000000100100001011101101111112212221112112212212112212111222112122222112122222121222111111121111212111111111111111111", "positions_angstrom": [[7.891, 5.193, 6.208], [9.455, 1.625, 10.142], [6.822, 0.282, 7.938], [1.609, 0.13, 7.889], [1.874, 1.409, 10.14], [0.536, 1.276, 5.767], [8.693, 3.921, 6.872], [8.406, 7.182, 7.91], [3.409, 9.148, 11.752], [0.491, 7.145, 7.802], [9.378, 4.481, 9.951], [7.904, 1.799, 9.721], [2.058, 3.404, 5.258], [9.74, 7.282, 8.848], [10.042, 5.974, 9.849], [6.953, 8.851, 9.828], [4.563, 2.6, 8.147], [2.306, 8.064, 11.268], [3.087, 5.153, 11.544], [8.333, 4.403, 11.192], [5.439, 8.671, 7.641], [9.89, 9.269, 11.215], [3.94, 5.146, 5.12], [1.858, 6.798, 5.529], [3.345, 5.321, 9.936], [4.308, 0.776, 5.818], [4.45, 4.549, 14.195], [0.939, 8.842, 11.487], [6.03, 9.64, 8.792], [7.02, 7.79, 5.735], [5.772, 7.877, 12.016], [3.826, 1.286, 11.765], [7.302, 1.797, 8.204], [9.674, 8.632, 9.712], [4.41, 7.724, 5.374], [0.564, 7.515, 6.206], [6.33, 7.535, 10.559], [9.622, 7.086, 5.578], [4.414, 2.258, 5.069], [3.018, 2.329, 10.849], [9.717, 0.413, 11.171], [1.221, 1.483, 8.691], [6.127, 2.892, 8.245], [3.434, 6.524, 5.856], [4.287, 5.009, 12.617], [3.928, 3.719, 7.192], [5.436, 10.142, 5.461], [4.317, 1.161, 7.41], [8.194, 6.815, 6.329], [3.628, 3.622, 5.603], [8.135, 2.38, 6.92], [2.316, 6.563, 11.913], [0.884, 2.815, 6.187], [3.536, 6.479, 7.465], [10.139, 1.206, 8.738], [1.424, 10.497, 6.267], [8.848, 4.271, 8.433], [2.868, 0.084, 5.53], [5.616, 8.594, 6.025], [10.173, 3.096, 10.382], [0.703, 9.109, 5.948], [7.483, 6.447, 10.645], [2.416, 3.644, 11.566], [4.778, 10.202, 9.768], [10.112, 3.799, 6.099], [3.978, 2.7, 9.617], [3.684, 6.64, 9.071], [1.507, 2.741, 7.704], [5.169, 6.997, 9.577], [8.975, 8.714, 12.387], [4.459, 10.335, 11.432], [2.696, 7.863, 9.633], [2.902, 6.147, 19.328], [3.329, 8.685, 18.598], [10.119, 0.636, 21.401], [8.371, 10.019, 21.114], [3.214, 0.961, 19.296], [6.619, 9.697, 22.926], [8.37, 7.296, 20.922], [8.366, 2.046, 20.915], [9.207, 3.962, 16.115], [6.02, 4.618, 14.666], [10.227, 3.338, 18.259], [4.868, 8.55, 22.503], [7.957, 8.543, 16.458], [6.557, 3.25, 19.206], [1.368, 8.552, 22.507], [1.367, 4.773, 21.117], [9.876, 2.128, 15.732], [4.868, 10.02, 21.112], [8.368, 3.297, 22.501], [6.283, 5.891, 19.239], [8.369, 4.771, 21.115], [2.401, 3.499, 18.747], [8.496, 2.147, 18.755], [3.119, 2.005, 22.87], [3.123, 7.256, 22.879], [7.067, 5.588, 12.811], [6.618, 5.885, 21.406], [9.84, 7.395, 15.114], [6.854, 9.974, 17.427], [6.21, 8.61, 18.572], [4.866, 4.772, 21.115], [6.615, 7.257, 22.874], [6.617, 2.005, 22.868], [4.749, 6.088, 17.111], [4.762, 3.141, 17.238], [4.864, 7.297, 20.919], [5.22, 0.592, 16.999], [4.866, 2.046, 20.915], [10.115, 2.003, 22.874], [1.368, 10.021, 21.114], [3.118, 0.636, 21.4], [1.365, 7.299, 20.924], [8.559, 0.69, 17.137], [9.378, 7.138, 17.029], [8.37, 8.549, 22.505], [1.645, 7.831, 18.928], [3.117, 9.698, 22.927], [1.365, 2.048, 20.917], [4.867, 3.297, 22.5], [10.12, 9.696, 22.93], [10.116, 7.254, 22.883], [8.625, 8.769, 14.405], [10.118, 5.887, 21.408], [1.234, 4.934, 18.165], [1.366, 3.299, 22.503], [6.62, 0.634, 21.399], [3.117, 5.887, 21.407], [3.819, 1.711, 15.909], [10.131, 0.934, 19.301], [2.352, 6.386, 16.933], [6.788, 0.73, 19.138], [6.344, 4.608, 17.703], [4.794, 7.313, 18.844], [5.042, 1.886, 18.802], [6.617, 4.445, 22.928], [2.133, 1.574, 16.793], [5.745, 10.192, 12.378], [8.37, 4.367, 14.366], [3.913, 3.06, 14.446], [10.117, 4.444, 22.931], [1.438, 1.806, 18.68], [3.116, 4.445, 22.93], [9.178, 0.043, 14.917], [6.636, 8.758, 14.056], [6.087, 8.933, 12.863], [0.128, 5.333, 16.468], [2.215, 8.411, 14.59], [3.039, 9.654, 8.84], [3.566, 5.585, 15.092], [3.53, 0.049, 14.692], [0.016, 6.183, 19.09], [7.697, 3.104, 17.091], [3.563, 6.024, 16.402], [0.24, 8.437, 17.724], [7.629, 5.479, 11.601], [2.846, 9.472, 14.661], [9.24, 0.96, 15.917], [7.197, 4.826, 13.953], [8.011, 5.594, 17.014], [1.271, 6.932, 15.268]]}, "structure_after_r2SCAN": {"cell_angstrom": [10.5, 10.5, 28.0], "elements": "O Si O O O O Si O O O Si O O Si O O Si Si Si O O Si O O O Si Si O Si O O O Si O O Si Si O O Si O Si O Si O O O O Si Si O O Si O O Si O O Si O O O O O O O Si O O O Si O O O Hf O O O O O Hf O O Hf O O Hf O O O Hf O O O Hf O O O Hf O Hf O O O O O O O O O O O Hf O O Hf Hf Hf O O Hf O O Hf Hf Hf Hf Hf Hf Hf O O O Hf Hf Hf O O O O O O Hf O O O B O O Li O O O O B O B B B B O Li", "tags": "010010001011001101110100101100110100100110001000000100100001011101101111112212221112112212212112212111222112122222112122222121222111111121111212111111111111111111", "positions_angstrom": [[7.891, 5.193, 6.208], [9.46, 1.628, 10.143], [6.822, 0.282, 7.938], [1.609, 0.13, 7.889], [1.883, 1.412, 10.132], [0.536, 1.276, 5.767], [8.693, 3.921, 6.872], [8.406, 7.182, 7.91], [3.421, 9.17, 11.72], [0.491, 7.145, 7.802], [9.384, 4.482, 9.948], [7.911, 1.807, 9.712], [2.058, 3.404, 5.258], [9.74, 7.282, 8.848], [10.052, 5.972, 9.837], [6.966, 8.854, 9.81], [4.563, 2.6, 8.147], [2.328, 8.063, 11.278], [3.127, 5.148, 11.524], [8.314, 4.402, 11.158], [5.439, 8.671, 7.641], [9.9, 9.259, 11.196], [3.94, 5.146, 5.12], [1.858, 6.798, 5.529], [3.355, 5.313, 9.909], [4.308, 0.776, 5.818], [4.538, 4.508, 14.11], [0.954, 8.839, 11.449], [6.03, 9.64, 8.792], [7.02, 7.79, 5.735], [5.768, 7.886, 11.993], [3.848, 1.293, 11.749], [7.302, 1.797, 8.204], [9.689, 8.649, 9.674], [4.41, 7.724, 5.374], [0.564, 7.515, 6.206], [6.342, 7.541, 10.55], [9.622, 7.086, 5.578], [4.414, 2.258, 5.069], [3.025, 2.334, 10.856], [9.738, 0.406, 11.145], [1.221, 1.483, 8.691], [6.127, 2.892, 8.245], [3.434, 6.524, 5.856], [4.376, 4.988, 12.525], [3.928, 3.719, 7.192], [5.436, 10.142, 5.461], [4.317, 1.161, 7.41], [8.194, 6.815, 6.329], [3.628, 3.622, 5.603], [8.135, 2.38, 6.92], [2.355, 6.556, 11.899], [0.884, 2.815, 6.187], [3.536, 6.479, 7.465], [10.138, 1.221, 8.726], [1.424, 10.497, 6.267], [8.848, 4.271, 8.433], [2.868, 0.084, 5.53], [5.616, 8.594, 6.025], [10.181, 3.099, 10.371], [0.703, 9.109, 5.948], [7.502, 6.461, 10.608], [2.419, 3.657, 11.548], [4.787, 10.215, 9.756], [10.112, 3.799, 6.099], [3.976, 2.701, 9.61], [3.696, 6.643, 9.072], [1.507, 2.741, 7.704], [5.19, 6.99, 9.558], [8.965, 8.674, 12.319], [4.486, 10.345, 11.433], [2.715, 7.863, 9.634], [3.009, 6.155, 19.186], [3.442, 8.689, 18.462], [10.242, 0.645, 21.268], [8.494, 10.028, 20.981], [3.334, 0.971, 19.158], [6.742, 9.706, 22.793], [8.493, 7.305, 20.789], [8.489, 2.055, 20.782], [9.348, 3.964, 16.035], [6.102, 4.58, 14.593], [10.331, 3.368, 18.098], [4.991, 8.559, 22.37], [8.101, 8.538, 16.382], [6.659, 3.256, 19.073], [1.49, 8.561, 22.374], [1.49, 4.782, 20.984], [9.982, 2.135, 15.576], [4.991, 10.03, 20.978], [8.49, 3.306, 22.368], [6.394, 5.894, 19.093], [8.492, 4.78, 20.981], [2.523, 3.506, 18.582], [8.625, 2.155, 18.632], [3.242, 2.014, 22.737], [3.246, 7.265, 22.746], [7.144, 5.658, 12.802], [6.741, 5.894, 21.272], [9.952, 7.396, 15.0], [6.964, 9.988, 17.326], [6.29, 8.62, 18.431], [4.989, 4.781, 20.982], [6.738, 7.266, 22.741], [6.74, 2.014, 22.735], [4.862, 6.085, 16.964], [4.86, 3.119, 17.088], [4.987, 7.306, 20.786], [5.333, 0.579, 16.867], [4.989, 2.055, 20.781], [10.237, 2.013, 22.74], [1.49, 10.03, 20.981], [3.24, 0.645, 21.266], [1.488, 7.308, 20.791], [8.675, 0.706, 16.994], [9.533, 7.121, 16.949], [8.492, 8.558, 22.372], [1.757, 7.869, 18.813], [3.24, 9.707, 22.794], [1.487, 2.058, 20.784], [4.99, 3.306, 22.367], [10.243, 9.705, 22.797], [10.238, 7.263, 22.75], [8.691, 8.752, 14.383], [10.24, 5.896, 21.275], [1.372, 4.967, 18.05], [1.489, 3.308, 22.37], [6.743, 0.643, 21.266], [3.24, 5.896, 21.274], [3.939, 1.689, 15.796], [10.254, 0.956, 19.157], [2.469, 6.426, 16.8], [6.914, 0.734, 19.005], [6.458, 4.608, 17.573], [4.895, 7.302, 18.721], [5.163, 1.892, 18.678], [6.74, 4.454, 22.795], [2.254, 1.543, 16.656], [5.791, 10.197, 12.34], [8.465, 4.372, 14.282], [4.008, 3.012, 14.288], [10.24, 4.453, 22.797], [1.572, 1.813, 18.552], [3.239, 4.454, 22.797], [9.267, 0.047, 14.768], [6.687, 8.76, 14.023], [6.124, 8.936, 12.847], [0.268, 5.362, 16.339], [2.324, 8.375, 14.403], [3.011, 9.678, 8.93], [3.641, 5.541, 14.979], [3.637, 0.01, 14.567], [0.112, 6.211, 18.936], [7.812, 3.104, 16.961], [3.668, 6.026, 16.28], [0.362, 8.463, 17.587], [7.652, 5.505, 11.582], [2.952, 9.437, 14.523], [9.339, 0.97, 15.778], [7.284, 4.831, 13.912], [8.143, 5.589, 16.9], [1.362, 6.916, 15.162]]}, "run_times": ["melt and quench of 2 cells with the learned potential PET-MAD, 64 runs (162 atoms): 2,270 to 5,914 s each on 4 vCPUs (AMD EPYC, Intel Xeon).", "r²SCAN relaxation, 128 runs (162 atoms): 100 to 643 s each on 16 vCPUs (AMD EPYC, Intel Xeon).", "HSE06 single point, 4 runs (162 atoms): 391 to 588 s each on 16 vCPUs (AMD EPYC)."]}